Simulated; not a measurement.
{"formula": "Pd5AlSb", "space_group": "P4/mmm", "property": "band gap", "method": {"name": "HSE06, without phonons or spin–orbit coupling, but for the values that name the coupling", "program": "dft", "known_error": "In our tests HSE06 closed several narrow gaps, of up to 0.3 eV, and an optical one of 0.75 eV. A zero can also be false where the real crystal has a lower symmetry."}, "caution": "The crystal's structure or ground state is in some doubt; see the notes after the results.", "structure": {"cell": {"a": 4.037, "c": 6.927}, "sites": [["Pd", "1a", 0, 0, 0], ["Pd", "4i", 0, 0.5, 0.2869], ["Al", "1b", 0, 0, 0.5], ["Sb", "1c", 0.5, 0.5, 0]], "relaxed_in": "r²SCAN", "starting_structure": "a calculated one from the Alexandria database"}, "values": {"band_gap_eV": 0.0, "band_gap_with_spin_orbit_eV": 0.0}, "ground_state": {"method": "r²SCAN", "program": "dft", "energy_above_hull_meV_per_atom": 78, "band_gap_eV": 0.0, "band_gap_with_spin_orbit_eV": 0.0, "magnetic_order": "none"}, "notes_on_the_results": {"notes": ["When HSE06 is made self-consistent with spin–orbit coupling, there is still no gap.", "The remaining notes are on the crystal's structure and ground state.", "Another structure of this formula, one from OQMD in space group P4/mmm too but with its atoms arranged differently, lies 58 meV per atom below the crystal."]}, "run_times": {"this_property": ["HSE06 single point with band energies (7 atoms, 128 k-points, bands at 5 k-points): 31 s on 16 vCPUs (Intel Xeon).", "r²SCAN+SOC single point with band energies (7 atoms, 256 k-points, with a search for the band edges over many further k-points): 19 s on 16 vCPUs (Intel Xeon).", "HSE06+SOC single point with band energies (7 atoms, 128 k-points, bands at 2 k-points): 3.0 min on 16 vCPUs (Intel Xeon).", "Together these used 62 vCPU-minutes."]}}